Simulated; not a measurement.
{"formula": "Gd2O3", "space_group": "Ia-3", "property": "electronic permittivity and Born charges", "method": {"name": "HSE06 perturbation theory, with the ions held, on the structure from r²SCAN, in its magnetic order and averaged over that order's domains", "program": "dft", "known_error": "In our tests of HSE06 on 15 magnetic insulators, beside four in which it gave no value or didn't finish, the electronic permittivity was typically 6% from the measured one, and no crystal's mean error was much over 10%, except in two compounds of Eu, whose values were 20 and 51% too high."}, "notes": ["The indices and the reflectance, at normal incidence, hold well below the gap and above the vibrations, and the polarisability is by Clausius and Mossotti's relation.", "Tensors have x along a and y in the plane of a and b, and a Born tensor is that of the atom at its site's listed position, with a row for each direction of the field. An element's sites are numbered in the structure's order.", "The structure's stability wasn't tested in HSE06.", "The remaining notes are on the crystal's structure and ground state.", "The gap in r²SCAN is typically 20 to 30% too narrow, by our tests.", "r²SCAN can choose the wrong magnetic order, or give one to a crystal that really has none."], "caution": "The crystal's structure or ground state is in some doubt; see the notes after the results.", "structure": {"cell": {"a": 10.801}, "sites": [["Gd", "8a", 0, 0, 0], ["Gd", "24d", 0.2814, 0, 0.25], ["O", "48e", 0.0993, 0.1408, 0.6293]], "relaxed_in": "r²SCAN", "starting_structure": "a measured one from the Crystallography Open Database"}, "values": {"electronic_permittivity": 3.73, "refractive_index": 1.93, "principal_refractive_indices": [1.931, 1.931, 1.931], "birefringence": 0.0, "reflectance_below_the_gap": 0.101, "electronic_polarisability_Å3_per_formula_unit": 8.95, "electronic_permittivity_tensor": [[3.73, 0, 0], [0, 3.73, 0], [0, 0, 3.73]], "born_charges_e": [{"site": "Gd1", "mean": 3.88, "tensor": [[3.88, -0.52, -0.46], [-0.46, 3.88, -0.52], [-0.52, -0.46, 3.88]]}, {"site": "Gd2", "mean": 3.73, "tensor": [[3.57, 0, 0], [0, 3.64, 0.36], [0, 0.41, 3.98]]}, {"site": "O", "mean": -2.51, "tensor": [[-2.41, 0.01, 0.25], [0.05, -2.35, -0.27], [0.21, -0.18, -2.77]]}]}, "measured": ["Measured: electronic permittivity 4.4 (square of refractive index).", "Measured: refractive index 1.96 (single crystal, median index).", "Measured: refractive index 1.977 (C, at 589 nm)."], "ground_state": {"method": "r²SCAN", "program": "dft", "energy_above_hull_meV_per_atom": 0, "magnetic_order": "ferrimagnetic", "kind_of_order_is_decided_in_this_method": false}, "notes_on_the_results": {"notes": ["The remaining notes are on the crystal's structure and ground state.", "The magnetic order is undecided, since the lowest states are too close to rank with confidence. Its opposed Gd moments are equal, as in an antiferromagnet, and it counts as ferrimagnetic only because no symmetry relates their sites."]}, "run_times": {"this_property": ["HSE06 single point (40 atoms, 2×2×2 k-mesh, spin-polarised): 12 min on 16 vCPUs (Intel Xeon).", "HSE06 DFPT permittivity and Born charges with their ground state (40 atoms, 2×2×2 k-mesh, spin-polarised): 2.4 h on 16 vCPUs (AMD EPYC).", "Together these used 42 vCPU-hours."]}}